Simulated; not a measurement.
{"formula": "Ca8PdN4", "space_group": "F-43m", "property": "orbital make-up of the electronic states", "method": {"name": "r²SCAN, with Löwdin's projections of the states", "program": "our DFT code", "known_error": "In our tests on 61 crystals, our DFT code and VASP agreed within 0.05 eV on a centre and 1 point on a share nine times in ten, but another choice of orbitals often changes a share by 10 to 60% of itself, and typically moves a centre by 0.1 eV, or by 0.3 for an early metal's d and 0.7 for a metal's p."}, "notes": ["Our DFT code projects the states on free atoms' orbitals, made orthogonal by Löwdin's method, and our own script averages over energy, so counts and shares are approximate.", "A shell's centre is the mean energy of the middle 80% of its filled states, over all its element's atoms, and its marks are the means around their 10% and 90% points. Its count includes its share of the bonds, so a formally empty shell has one too.", "What a shell has below the lowest energy that is counted, as in the 2s bands of N, O and F, is left out, so its count can be short.", "Energies are from the valence-band top, and states are counted down to −12 eV. A shell may have gaps between its marks, so its centre is a mean and needn't be a level. Weight in a distant band can pull a mark far out, and the centre too.", "The shares of the highest filled and the lowest empty state are means over any states that are degenerate with them. Those within 0.3 eV can differ, since a flatter band nearby can outweigh that state.", "The empty d shell of Ca is projected on for the shares, and not for the counts.", "The d shell of Ca is wide enough to take in part of the neighbours' states, so its weight in the filled states can be too high."], "caution": "Some of these results are doubtful; see the notes after them.", "values": {"filled_shells": {"Pd 4d": {"electrons_per_atom": 9.8, "centre_eV": -3.31, "lower_mark_eV": -3.4, "upper_mark_eV": -3.0}, "N 2p": {"electrons_per_atom": 4.9, "centre_eV": -2.14, "lower_mark_eV": -2.9, "upper_mark_eV": -1.7}}, "shares_within_0.3_eV_of_the_valence_band_top_percent": {"Ca 3d": 33, "N 2p": 12, "Pd 4d": 1, "the rest": 55}, "shares_within_0.3_eV_of_the_conduction_band_bottom_percent": {"Ca 3d": 54, "N 2p": 8, "Pd 4d": 1, "the rest": 37}, "shares_of_the_highest_filled_state_percent": {"Ca 3d": 33, "N 2p": 15, "the rest": 52}, "shares_of_the_lowest_empty_state_percent": {"Ca 3d": 43, "N 2p": 12, "Pd 4d": 1, "the rest": 43}}, "structure": {"cell": {"a": 10.533}, "sites": [["Ca", "16e", 0.1453, 0.1453, 0.1453], ["Ca", "16e", 0.6082, 0.6082, 0.6082], ["Pd", "4a", 0, 0, 0], ["N", "16e", 0.3761, 0.3761, 0.3761]], "relaxed_in": "r²SCAN", "starting_structure": "a calculated one from the Alexandria database"}, "ground_state": {"method": "r²SCAN", "program": "our DFT code", "energy_above_hull_meV_per_atom": 82, "magnetic_order": "none"}, "notes_on_the_results": {"notes": ["The rest of the states lies in shells that aren't named, such as most elements' outer s, or in no orbital, as between the atoms. At the valence-band top and lowest empty state it is so large that the named shells are a poor description. Most metals' empty p shells aren't projected on, so their neighbours' counts and shares take in part of that weight.", "The remaining notes are on the crystal's structure and ground state.", "In r²SCAN, a gap as narrow as this crystal's is often half the real one, or less."]}, "run_times": {"this_property": ["Our DFT code, r²SCAN single point with density of states, 2 runs (13 atoms, 5×5×5 k-mesh, 9×9×9 k-mesh for the density of states): 14 to 15 s each on 16 vCPUs (AMD EPYC).", "Of these, the runs added for the analysis of the shells (methods run: r²SCAN) used 3.7 vCPU-minutes.", "Of these, the runs added for the analysis of the band edges (methods run: r²SCAN) used 4.0 vCPU-minutes.", "A calculation may also rest on runs that weren't added for it."]}}